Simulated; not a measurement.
{"formula": "Ca2TiNbO6", "space_group": "P2_1/m", "property": "Bader charges", "method": {"name": "r²SCAN+U (U = 1.4 eV on Ti), with Bader's analysis of the density", "program": "our DFT code", "known_error": "In our tests on over 100 crystals, our DFT code's and VASP's mean charges of an element differed by 0.01 e in the median, and by about 0.3 e at most, in perchlorates, where our DFT code's match a calculation with all the electrons."}, "notes": ["Sites are numbered by element in the order of the structure's list, and are given only where an element's atoms differ by 0.05 e or more.", "A Bader charge is not an oxidation state: in a salt it's usually smaller, and in an alloy it also counts how the atoms share the space.", "Our own script averages the atoms' charges, and gives any maximum of the density on a bond between two like atoms of a non-metal or metalloid to those atoms.", "The remaining notes are on the crystal's structure and ground state.", "r²SCAN+U can choose the wrong magnetic order, or give one to a crystal that really has none.", "A U can give moments to a compound with one d electron that really has none, as it does the metal SrVO₃, and VO₂, whose ions really pair."], "structure": {"cell": {"a": 5.468, "b": 7.71, "c": 5.642, "beta": 90.23}, "sites": [["Ca", "2e", 0.014, 0.25, 0.4393], ["Ca", "2e", 0.4852, 0.25, 0.9535], ["Ti", "2a", 0, 0, 0], ["Nb", "2d", 0.5, 0, 0.5], ["O", "2e", 0.5978, 0.25, 0.5305], ["O", "2e", 0.9077, 0.25, 0.0247], ["O", "4f", 0.2112, 0.0489, 0.6985], ["O", "4f", 0.3037, 0.0509, 0.2135]], "relaxed_in": "r²SCAN+U (U = 1.4 eV on Ti)", "starting_structure": "a calculated one from the Open Quantum Materials Database"}, "values": {"mean_charges_e": {"Ca": 1.6, "Ti": 2.09, "Nb": 2.81, "O": -1.35}, "charges_of_unlike_sites_e": {"O1": -1.33, "O2": -1.38, "O3": -1.35, "O4": -1.35}, "mean_basin_volumes_Å3": {"Ca": 11.5, "Ti": 8.0, "Nb": 8.8, "O": 13.2}}, "ground_state": {"method": "r²SCAN+U", "program": "our DFT code", "energy_above_hull_meV_per_atom": 12, "magnetic_order": "antiferromagnetic"}, "run_times": {"this_property": ["Our DFT code, r²SCAN+U single point with Bader charges (40 atoms, 105 k-points, spin-polarised): 75 s on 16 vCPUs (AMD EPYC)."]}}